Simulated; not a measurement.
{"formula": "Cr4Ru", "space_group": "I4/m", "property": "magnetocrystalline anisotropy and orbital moments", "method": {"name": "r²SCAN with spin–orbit coupling, in the projected form, by second variation, summed by tetrahedra, without the spins' canting", "program": "dft", "known_error": "On 20 ferromagnetic metals in our tests, given their measured structures and orders, it had the measured easy direction for 16 and the anisotropy constant within a factor of two for 10, but another order can reverse its sign. r²SCAN has no unique form for spins that can tilt. On 60 random magnets with small cells, in the DFT code but with smearing, older PAW data and coarser k-meshes, the spin–orbit part in its multicollinear form, which we trust less, differed from the projected form's by a median of 21%, and had the other sign for 6."}, "notes": ["The anisotropy is for 0 K, and includes the dipolar energy. We haven't tested the orbital moments against measurements.", "The remaining notes are on the crystal's structure and ground state.", "r²SCAN puts the magnetic metals Cr, Fe and Co too low in energy beside many of their compounds, so one that has been made can seem unstable, most of all where that element is among its competing phases.", "r²SCAN can give a metal moments that are too large, or that the real one lacks, and can choose the wrong order."], "values": {"anisotropy_constant_MJ_per_m3": -2.16, "anisotropy_energy_meV_per_magnetic_atom": -0.22, "easy_plane_at_right_angles_to": "c", "direction_is_clear_of_the_k_point_error": true, "orbital_moments_μB": {"spins along c": {"Cr": -0.003, "Ru": 0.042}, "spins along a": {"Cr": -0.003, "Ru": 0.076}}}, "structure": {"cell": {"a": 6.645, "c": 2.944}, "sites": [["Cr", "8h", 0.1957, 0.3941, 0], ["Ru", "2a", 0, 0, 0]], "relaxed_in": "r²SCAN", "starting_structure": "a calculated one from the Alexandria database"}, "ground_state": {"method": "r²SCAN", "program": "dft", "energy_above_hull_meV_per_atom": 81, "magnetic_order": "antiferromagnetic"}, "notes_on_the_results": {"notes": ["In the calculated order, spins are opposed in all of the Cr–Cr pairs at 2.52 Å and in all at 2.56 Å. The real crystal's pattern can be another.", "Spin–orbit coupling is added to the collinear state by second variation. In r²SCAN the spin moments within atomic spheres are Cr ±2.40, Ru ±0.24 μB.", "The spins lie in the plane at right angles to c. Along c they cost 0.219 meV per magnetic atom more, so K = −2.16 MJ/m³, to within about 0.21 from the k-points and how they are summed.", "In meV per magnetic atom, the energy along a less that along c is made of −0.189 from spin–orbit coupling in second variation with smearing, −0.042 from removing the smearing and +0.011 from the dipolar fields between the atoms (without a sample's shape). Half the change in each element's spin–orbit energy is Cr +0.021, Ru −0.207. That splits what two elements cause together equally between them, and would add up to the first part if second order were exact.", "Orbital moments are means over a site's atoms, projected on orthogonalised (Löwdin) atomic orbitals, in second variation, and positive where parallel to the atom's spin.", "The dipolar part is summed over the spin density of the run without spin–orbit coupling. It leaves out each atom's field on itself, taking an atom to be all the points that lie nearest to it.", "In its projected form, r²SCAN sees the spin density only along the direction that is being tested, so a tilt of the spins away from that direction has no exchange field. Symmetry lets the spins cant when they lie along some of these directions. The projected form leaves out the energy of that canting, which can exceed the whole anisotropy, and reverse its sign.", "The finest k-mesh has 8,748 points. The directions' energies are summed on it by tetrahedra, which have no smearing but converge more slowly with the k-mesh. The density, the spin and orbital moments and the elements' shares have a Gaussian smearing of 0.1 eV. The PAW data and the cutoff, of 528 eV, are the defaults of the DFT code."]}, "run_times": {"this_property": ["r²SCAN single point (10 atoms, 324 k-points, spin-polarised): 18 s on 4 vCPUs (Intel Xeon).", "NumPy and SciPy, dipolar sum over the spin density: 4 s on 4 vCPUs (Intel Xeon).", "r²SCAN single point with force-theorem magnetic anisotropy, continued from the converged state, 2 runs (10 atoms, 324 k-points, spin-polarised): 4.5 min (2,592-point k-mesh for the non-self-consistent bands) and 13 min (8,748-point k-mesh for the non-self-consistent bands) on 4 vCPUs (Intel Xeon).", "Together these used 73 vCPU-minutes."]}}